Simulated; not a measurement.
{"formula": "YbPdBi", "space_group": "F-43m", "property": "surface energy and work function", "of": {"face": "(1 0 0)", "termination": "half a plane of Pd, with YbBi at 1.67 Å beneath it as cut"}, "method": {"name": "r²SCAN+rVV10 on a slab", "program": "dft", "known_error": "In our r²SCAN tests on four faces of Fe and Ni, work functions were 0.25 to 1.0 eV too low, and Fe's mean surface energy matched measurement; other magnets' are untested."}, "notes": ["The slab was started in the crystal's magnetic order, and no other was tried at the face.", "Its f electrons can settle in other orbitals than the crystal's, which isn't checked directly. In our tests that moved a metal's surface energy by about 0.1 J/m², and made an oxide's far too high.", "The surface stress is rough: in our test on one face of a metal, it went from 0.8 to 1.9 N/m with the mesh and the thickness.", "The moments are sizes, for each element's outermost atoms, however deep those lie. Each is within a sphere whose radius is about 0.4 of its atom's shortest bond, so a change in that bond at the face changes the value by that alone.", "The cut leaves half of one plane on each side, and a face that ends in a whole plane can have very different values.", "The cut breaks 9.0 Pd–Bi (2.88 Å), 9.0 Yb–Bi (3.33 Å) and 9.0 Yb–Pd (2.88 Å) bonds per nm², for the two new faces together.", "The slab is bare and stoichiometric. A learned potential (PET-OMat) chose its cut and starting positions, from which r²SCAN+rVV10 relaxed it. A reconstruction may have been missed, and no other thickness was tried.", "The values leave out spin–orbit coupling.", "The remaining notes are on the crystal's structure and ground state.", "r²SCAN binds trivalent Yb too weakly, by about 0.6 eV for each Yb atom beyond its usual error, and divalent YbCl₂ by 0.4, in our tests against measurement. It also puts Yb's filled 4f levels too high, which narrows the gap of a compound of divalent Yb or closes it.", "r²SCAN+rVV10 can give a metal moments that are too large, or that the real one lacks, and can choose the wrong order."], "caution": "Some of these results are doubtful; see the notes after them.", "structure": {"cell": {"a": 6.662}, "sites": [["Yb", "4a", 0, 0, 0], ["Pd", "4c", 0.25, 0.25, 0.25], ["Bi", "4b", 0.5, 0.5, 0.5]], "relaxed_in": "r²SCAN+rVV10", "starting_structure": "a calculated one from the Materials Project", "slab": {"atoms": 24, "thickness_A": 13.3, "surface_cell": {"a": 6.66, "b": 6.66, "gamma": 90.0}}}, "values": {"surface_energy_J_per_m2": 1.13, "work_function_eV": 4.15, "tensile_surface_stress_averaged_over_directions_N_per_m": 0.5, "outer_atoms_move_out_from_slab_middle_A": {"Pd": -0.34}, "moment_within_spheres_of_topmost_atoms_μB": {"Yb": 0.36}, "their_moment_within_spheres_in_the_crystal_μB": {"Yb": 0.44}}, "ground_state": {"method": "r²SCAN+rVV10", "program": "dft", "energy_above_hull_meV_per_atom": 0, "magnetic_order": "antiferromagnetic", "kind_of_order_is_decided_in_this_method": false}, "notes_on_the_results": {"notes": ["Those differ slightly, which adds to the error of any difference between the runs, and can by itself fail a check.", "The remaining notes are on the crystal's structure and ground state.", "Learned potentials relaxed some other structures of this formula and put them higher, and DFT didn't calculate them, so one may still be lower.", "The magnetic order is undecided, since the lowest states are too close to rank with confidence.", "Spin–orbit coupling takes the ground state's density of states at the Fermi level from 2.07 to 4.07 per eV per atom. So large a change may come from a sharp peak, and is then unreliable.", "Spin–orbit coupling takes the ground state's largest spin moment from 0.38 to 0.26 μB."]}, "run_times": {"this_property": ["The learned potential PET-OMat, first guess at the structure, which DFT may not use (12 atoms): 9 s on 4 vCPUs (AMD EPYC).", "The learned potential PET-OMat, screening and relaxations of candidate slabs, 3 runs (at most 96 atoms): from 25 s (1 face) to 88 s (8 faces) on 16 vCPUs (AMD EPYC), summing to 2.7 min.", "r²SCAN+rVV10 relaxation in a fixed cell, 3 runs (spin-polarised, cell with vacuum): from 6.1 min (24 atoms, 36 k-points, 6 steps) to 11 min (36 atoms, 20 k-points, 5 steps) on 16 vCPUs, summing to 27 min.", "r²SCAN+rVV10 single point, 6 runs (spin-polarised): from 1.9 min (12 atoms, 686 k-points) to 21 min (36 atoms, 42 k-points, cell with vacuum) on 16 vCPUs (AMD EPYC), summing to 57 min.", "r²SCAN+rVV10 relaxation in a fixed cell, with its SCF unconverged (24 atoms, 36 k-points, spin-polarised, cell with vacuum): 35 min on 16 vCPUs (AMD EPYC).", "r²SCAN+rVV10 relaxation in a fixed cell (24 atoms, 36 k-points, spin-polarised, cell with vacuum, 4 steps): 2.5 h on 32 vCPUs (AMD EPYC).", "r²SCAN+rVV10 single point, with its SCF unconverged (24 atoms, 81 k-points, spin-polarised, cell with vacuum): 1.8 h on 16 vCPUs (AMD EPYC).", "r²SCAN+rVV10 single point (24 atoms, 81 k-points, spin-polarised, cell with vacuum): 5.6 h on 32 vCPUs (Intel Xeon).", "Together these used 322 vCPU-hours.", "These runs were for 4 cuts of its faces together."]}}